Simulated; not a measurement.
{"kind": "a ferroelectric domain wall in a random alloy", "material": "Zr₀.₇₅₀Ce₀.₂₅₀O₂", "phase": "the polar orthorhombic phase (Pca2₁), with its long axis a, its polar and spacer layers of oxygen stacked along b, and its polar axis c. Its non-polar parent is taken as the cubic fluorite", "condition": "on its own relaxed lattice", "wall": "180° wall on (010), with the tetragonal pattern reversed and the polar layers in register, which is locally Pbca", "domains": "B is A under the operation (a,b,−c) about a cation's site of the cubic fluorite. The tetragonal pattern is the oxygen columns' alternating shift along a.", "route": "As the wall moves, the threefold oxygens pass through the cations' plane, into the next tetrahedron along c. A layer that is half switched shears towards the monoclinic phase, and isn't counted as a form of this wall.", "method": "Plane-wave PAW DFT at 0 K, with no applied field and no zero-point energy, in the DFT code, whose builds are named with the runs below. The main method is r²SCAN+rVV10, on whose forces the structures were relaxed. The periodic cell has 168 sites and two walls, and is 36 Å long. It holds one random arrangement (number 1), with the guests spread evenly over the planes, and its lattice is the single domain's, relaxed in the host's shape. The wall's energy is the mean of four walls, from two cells in which the domains have changed places, so that the alloy's local preference for either domain cancels. One wall was then put at four places, 5.2 Å apart, which climbing elastic bands join. The learned potential PET-MAD proposed starts and steps. It relaxed 6 shaken copies of each single domain, 11 of each place of the wall and several starting paths for each band, and DFT tried the lowest. A copy of a single domain in which a row had reversed wasn't counted, though in a rich alloy one can be lower. The values in r²SCAN, PBEsol, LDA and HSE06 are single points on the main method's structures, stretched as each one's lattice of the pure host is, which tend to agree better than separate relaxations would. In a rich alloy the pure host's stretch leaves the other methods under stress. The DFT code's energies are on a shifted 2×2×1 k-mesh, at a cutoff of 540 eV (510 in HSE06). Its search for lower electronic states was on for each of those points, which were closed shells, without spin.", "numerical_checks": "One arrangement in a small cell is only a sample. Along one series of AlScN the wall's energy strayed from a smooth trend by up to about 20%. Barriers hold only for the cell that is named, since in AlN eight lone defects' effects on one changed by 100% of their mean size, on average, in a cell of twice the area.", "series": ["The 180° wall on (010), with the tetragonal pattern reversed and the polar layers in register, which is locally Pbca, moving so that the threefold oxygens pass through the cations' plane, into the next tetrahedron along c, in ZrO₂ alloyed with Ce, in arrangement 1, changing the share of its Zr that is replaced", "The 180° wall on (010), with the tetragonal pattern reversed and the polar layers in register, which is locally Pbca, moving so that the threefold oxygens pass through the cations' plane, into the next tetrahedron along c, in ZrO₂ with about 25% of its Zr replaced, in arrangement 1, changing the guests"], "lab_check": "No measured wall energy, barrier or binding energy was found for HfO₂ or ZrO₂, so these values are unchecked. Of the first twelve 180° walls calculated in Hf₀.₅Zr₀.₅O₂, the main method's lowest is the one that is locally Pbca, which is the one that has been imaged (PMC8814215). That is a weak test, since earlier calculations agree. A preprint's line scans find more La at two of HfO₂'s walls than in the domains (arXiv:2603.15041), and our mark, set beforehand, was that La paired with a vacancy binds by over 0.05 eV at more than half of the walls. It does so at four of the six that were calculated, one of them by only 0.07 eV, and the other two give no binding, since the vacancy hops. That too is weak, as it tests only a sign, and our rule for telling a hop was settled after those runs.", "wall_energy_mJ_per_m2": {"r²SCAN+rVV10": 3, "r²SCAN": 14, "PBEsol": 11, "LDA": 8, "HSE06": 25}, "mean_barrier_of_the_three_steps_in_both_directions_mJ_per_m2": {"r²SCAN+rVV10": 312, "r²SCAN": 317, "PBEsol": 311, "LDA": 343, "HSE06": 339}, "agreement": "The methods agree on the sign of the wall's energy, and span 88% of the largest value. The methods agree on the sign of the mean barrier to one step of the wall, and span 9% of the largest value.", "frame": "The wall lies in the xy plane, with the domain A above it and B below, and a step moves it upwards, so that B grows. From the non-polar parent, A's cations are shifted against its anions towards +x, and B's towards −x, and at a 90° wall both towards +z as well. A row is a line of atoms along x.", "steps": [{"band": 1, "cations_beside_the_oxygens_that_move": {"Ce": 2, "Zr": 6}, "barrier_upwards_and_downwards_eV": {"r²SCAN+rVV10": [1.036, 1.108], "r²SCAN": [1.069, 1.12], "PBEsol": [1.041, 1.092], "LDA": [1.132, 1.188], "HSE06": [1.142, 1.182]}}, {"band": 2, "cations_beside_the_oxygens_that_move": {"Zr": 6, "Ce": 2}, "barrier_upwards_and_downwards_eV": {"r²SCAN+rVV10": [1.056, 0.987], "r²SCAN": [1.088, 1.028], "PBEsol": [1.051, 0.997], "LDA": [1.129, 1.076], "HSE06": [1.168, 1.112]}}, {"band": 3, "cations_beside_the_oxygens_that_move": {"Zr": 6, "Ce": 2}, "barrier_upwards_and_downwards_eV": {"r²SCAN+rVV10": [1.186, 1.101], "r²SCAN": [1.195, 1.117], "PBEsol": [1.168, 1.082], "LDA": [1.279, 1.183], "HSE06": [1.25, 1.178]}}], "in_r²SCAN+rVV10": {"lattice_Å": {"a": 5.333, "b": 5.165, "c": 5.203}, "shift_between_the_domains_as_a_share_of_the_pure_host's": 1.245, "wall's_area_in_the_cell_Å2": 55.5, "pure_host's_wall_energy_mJ_per_m2": -23, "bonds_and_charges": {"about": "An ion's neighbours are the counter-ions within 1.27 times the mean of its three shortest bonds.", "in_a_single_domain": {"O": {"least_and_most_Bader_charge": [-1.37, -1.2]}, "Zr": {"ions_by_number_of_neighbours": {"7": 42}, "shortest_mean_longest_bond_Å": [2.008, 2.174, 2.435], "least_and_most_Bader_charge": [2.67, 2.7]}, "Ce": {"ions_by_number_of_neighbours": {"7": 9, "8": 5}, "shortest_mean_longest_bond_Å": [2.123, 2.316, 2.814], "least_and_most_Bader_charge": [2.4, 2.42]}}, "within_2.9_Å_of_the_walls": {"O": {"least_and_most_Bader_charge": [-1.37, -1.22]}, "Zr": {"ions_by_number_of_neighbours": {"7": 14}, "shortest_mean_longest_bond_Å": [2.013, 2.168, 2.304], "least_and_most_Bader_charge": [2.67, 2.69]}, "Ce": {"ions_by_number_of_neighbours": {"7": 2}, "shortest_mean_longest_bond_Å": [2.098, 2.288, 2.378], "least_and_most_Bader_charge": [2.4, 2.41]}}}, "about_the_shift_between_the_domains": "It's the oxygens' travel on this route, which grows as the polar distortion weakens."}, "gap_on_the_k-mesh,_which_misses_Γ,_in_a_single_domain_and_with_the_walls_eV": {"r²SCAN+rVV10": [2.22, 2.18], "HSE06": [3.75, 3.7]}, "structure_in_r²SCAN+rVV10": {"about": "The atoms within 2.9 Å of the plane where the domains were joined, in Å.", "cell": [[5.203, 5.333, 0.0], [-5.203, 5.333, 0.0], [-0.239, 0.001, 36.093]], "atoms": ["O -0.753 1.897 -2.091", "O -3.394 6.224 -2.190", "O -0.490 4.555 -2.805", "O 2.226 3.442 -2.875", "O -0.684 7.199 -2.249", "O -3.256 0.721 -2.179", "O -5.690 4.659 -2.894", "O -3.222 3.357 -2.818", "Zr 0.064 0.195 -1.163", "Zr 2.721 2.502 -1.141", "Zr 0.121 5.528 -1.132", "Zr -2.541 2.450 -1.154", "O 1.390 1.408 0.257", "O -1.206 6.613 0.201", "O 1.367 3.950 -0.225", "O 3.979 4.059 -0.253", "O 1.384 6.713 0.224", "O -1.226 1.267 0.279", "O -3.833 3.952 -0.204", "O -1.239 4.054 -0.182", "Zr 0.019 2.838 1.139", "Zr -2.578 5.142 1.136", "Zr 0.094 8.219 1.162", "Zr 2.693 5.132 1.159", "O -1.984 6.103 2.818", "O 0.969 4.421 2.229", "O 3.518 3.449 2.118", "O 0.775 7.307 2.847", "O -4.422 4.633 2.179", "O -1.788 3.461 2.257"]}, "run_times": ["r²SCAN+rVV10 relaxation of the unit cell, with starts or steps proposed by the learned potential PET-MAD, and its Berry phases (12 atoms): 42 s on 8 vCPUs (AMD EPYC).", "r²SCAN+rVV10 relaxations and elastic bands of a clean wall in the DFT code, with starts or steps proposed by the learned potential PET-MAD and a rough term for long-range fields (84 atoms): 971 s on 16 vCPUs (AMD EPYC).", "r²SCAN+rVV10 single points, with a search for lower electronic states, 2 runs (84 to 168 atoms): 196 to 5,020 s each on 16 vCPUs (AMD EPYC, Intel Xeon).", "r²SCAN+rVV10 relaxations of the alloy's two single domains, in the DFT code, with starts or steps proposed by the learned potential PET-MAD (168 atoms): 395 s on 16 vCPUs (AMD EPYC).", "r²SCAN+rVV10 relaxations of the alloy with the wall at one place, in the DFT code, with starts or steps proposed by the learned potential PET-MAD, 5 runs (168 atoms): 182 to 369 s each on 16 vCPUs (AMD EPYC, Intel Xeon).", "r²SCAN+rVV10 elastic bands of one step of the wall, in the DFT code, with starts or steps proposed by the learned potential PET-MAD, 3 runs (168 atoms): 1,825 to 2,192 s each on 16 vCPUs (AMD EPYC, Intel Xeon).", "r²SCAN relaxation of the unit cell, with starts or steps proposed by the learned potential PET-MAD, and its Berry phases (12 atoms): 49 s on 8 vCPUs (AMD EPYC).", "r²SCAN single points, with a search for lower electronic states (168 atoms): 2,479 s on 16 vCPUs (Intel Xeon).", "PBEsol relaxation of the unit cell, with starts or steps proposed by the learned potential PET-MAD, and its Berry phases (12 atoms): 51 s on 8 vCPUs (AMD EPYC).", "PBEsol single points, with a search for lower electronic states (168 atoms): 1,153 s on 16 vCPUs (Intel Xeon).", "LDA relaxation of the unit cell, with starts or steps proposed by the learned potential PET-MAD, and its Berry phases (12 atoms): 42 s on 8 vCPUs (AMD EPYC).", "LDA single points, with a search for lower electronic states (168 atoms): 979 s on 16 vCPUs (Intel Xeon).", "HSE06 relaxation of the unit cell, with starts or steps proposed by the learned potential PET-MAD (12 atoms): 51 s on 8 vCPUs (AMD EPYC).", "HSE06 single points, with a search for lower electronic states (168 atoms): 10,156 s on 16 vCPUs (AMD EPYC)."]}